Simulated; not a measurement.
{"formula": "SbAs3", "space_group": "R-3m", "property": "Bader charges", "method": {"name": "r²SCAN+rVV10, with Bader's analysis of the density", "program": "our DFT code", "known_error": "In our tests on over 100 crystals, our DFT code's and VASP's mean charges of an element differed by 0.01 e in the median, and by about 0.3 e at most, in perchlorates, where our DFT code's match a calculation with all the electrons."}, "notes": ["A Bader charge is not an oxidation state: in a salt it's usually smaller, and in an alloy it also counts how the atoms share the space.", "Our own script averages the atoms' charges, and gives any maximum of the density on a bond between two like atoms of a non-metal or metalloid to those atoms.", "Electrons between the atoms, as in an electride, count as an atom's unless the density has a maximum there.", "The values leave out spin–orbit coupling."], "values": {"mean_charges_e": {"Sb": 0.4, "As": -0.13}, "mean_basin_volumes_Å3": {"Sb": 26.3, "As": 24.0}}, "structure": {"cell": {"a": 7.754, "c": 11.316}, "sites": [["Sb", "6c", 0, 0, 0.2434], ["As", "18h", 0.1624, 0.8376, 0.554]], "relaxed_in": "r²SCAN+rVV10", "starting_structure": "a calculated one from the Alexandria database"}, "ground_state": {"method": "r²SCAN+rVV10", "program": "our DFT code", "energy_above_hull_meV_per_atom": 15, "magnetic_order": "none"}, "run_times": {"this_property": ["Our DFT code, r²SCAN+rVV10 single point with Bader charges (8 atoms, 500 k-points): 25 s on 4 vCPUs (AMD EPYC)."]}}